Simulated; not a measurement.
{"formula": "CrCoP", "space_group": "Pnma", "property": "vacancy", "of": {"defect": "P vacancy", "charge": 0}, "method": {"name": "r²SCAN supercell, relaxed in a fixed cell", "program": "dft", "known_error": "In 25 pure metals the vacancy's energy was 0.3 eV from the measured one on average and up to 1.1 eV off; no alloy or metallic compound was checked, and of magnetic compounds only two oxides, whose O vacancies were 0.3 and 0.9 eV too high."}, "notes": ["It is in a ferrimagnetic supercell of 72 atoms that repeats every 9.5 Å.", "In the compound the chemical potential of P is at most its element's, and wherever it is lower, the vacancy costs less by as much.", "The remaining notes are on the crystal's structure and ground state.", "r²SCAN can give a metal moments that are too large, or that the real one lacks, and can choose the wrong order.", "r²SCAN's large moments on Cr made several metals' volumes over 5% too large in our tests."], "caution": "The crystal's structure or ground state is in some doubt; see the notes after the results.", "values": {"formation_energy_with_its_atom_put_in_its_element_eV": 3.63, "the_same_with_no_atom_moved_eV": 3.95, "element_as": "black P (space group Cmce; measured enthalpies usually start from red P or else from white P, which lies higher)", "change_of_net_moment_muB": 0.7}, "structure": {"cell": {"a": 5.872, "b": 3.518, "c": 6.667}, "sites": [["Cr", "4c", 0.0258, 0.25, 0.1698], ["Co", "4c", 0.1441, 0.25, 0.5659], ["P", "4c", 0.2714, 0.25, 0.8757]], "relaxed_in": "r²SCAN", "starting_structure": "a calculated one from the Materials Project"}, "ground_state": {"method": "r²SCAN", "program": "dft", "energy_above_hull_meV_per_atom": 0, "magnetic_order": "ferrimagnetic", "kind_of_order_is_decided_in_this_method": false}, "notes_on_the_results": {"notes": ["A magnetic order or a slight distortion makes its P atoms unlike, and this is the cheapest that was calculated.", "Relaxing moves the nearest atoms: 4 Co by 0.06 Å outwards on average; 5 Cr by 0.11 Å inwards on average.", "A learned potential (PET-OMat) gave DFT its first guesses, and found no other low minimum by pushing the atoms around this vacancy. Also relaxed: another P, 0.06 eV higher (its largest move is Co's 0.13 Å); a third P, 0.18 eV higher (its largest move is Co's 0.17 Å); a fourth P, 0.28 eV higher (its largest move is Cr's 0.09 Å). Part of that comparison is only on the relaxation's coarser k-points.", "The remaining notes are on the crystal's structure and ground state.", "The magnetic order is undecided, since the lowest states are too close to rank with confidence.", "In its magnetic order, a distortion strains the crystal by up to 0.4% and shifts atoms by up to 0.06 Å, which is averaged out in the structure that is given."]}, "run_times": {"this_property": ["The learned potential PET-OMat, relaxations of a supercell with a vacancy (71 atoms, 4 defect positions): 43 s on 16 vCPUs (AMD EPYC).", "r²SCAN relaxation in a fixed cell, 5 runs (3×3×3 k-mesh, spin-polarised): from 7.3 min (71 atoms, 5 steps) to 12 min (72 atoms, 5 steps) on 16 vCPUs (Intel Xeon), summing to 46 min.", "r²SCAN single point, 7 runs (spin-polarised): from 1.9 min (71 atoms, 3×3×3 k-mesh) to 38 min (71 atoms, 180 k-points) on 16 vCPUs, summing to 88 min.", "r²SCAN single point (12 atoms, 162 k-points, spin-polarised): 91 s on 4 vCPUs (Intel Xeon).", "Together these used 36 vCPU-hours.", "Its runs, timed or not, include those on the perfect crystal, but not any shared ones behind its element's energy."]}}